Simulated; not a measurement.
{"formula": "ZnPd2PtO6", "space_group": "Cmmm", "property": "Bader charges", "method": {"name": "r²SCAN, with Bader's analysis of the density", "program": "our DFT code", "known_error": "In our tests on over 100 crystals, our DFT code's and VASP's mean charges of an element differed by 0.01 e in the median, and by about 0.3 e at most, in perchlorates, where our DFT code's match a calculation with all the electrons."}, "notes": ["Sites are numbered by element in the order of the structure's list, and are given only where an element's atoms differ by 0.05 e or more.", "A Bader charge is not an oxidation state: in a salt it's usually smaller, and in an alloy it also counts how the atoms share the space.", "Our own script averages the atoms' charges, and gives any maximum of the density on a bond between two like atoms of a non-metal or metalloid to those atoms.", "Electrons between the atoms, as in an electride, count as an atom's unless the density has a maximum there.", "The values leave out spin–orbit coupling."], "caution": "The crystal's structure or ground state is in some doubt; see the notes after the results.", "structure": {"cell": {"a": 7.127, "b": 9.913, "c": 3.132}, "sites": [["Zn", "2a", 0, 0, 0], ["Pd", "4f", 0.25, 0.25, 0.5], ["Pt", "2b", 0.5, 0, 0], ["O", "4j", 0, 0.1492, 0.5], ["O", "8p", 0.2079, 0.3733, 0]], "relaxed_in": "r²SCAN", "starting_structure": "a calculated one from the Open Quantum Materials Database"}, "values": {"mean_charges_e": {"Zn": 1.38, "Pd": 1.45, "Pt": 1.11, "O": -0.9}, "charges_of_unlike_sites_e": {"O1": -0.96, "O2": -0.87}, "mean_basin_volumes_Å3": {"Zn": 9.5, "Pd": 11.5, "Pt": 16.4, "O": 10.3}}, "ground_state": {"method": "r²SCAN", "program": "our DFT code", "energy_above_hull_meV_per_atom": 37, "magnetic_order": "none"}, "notes_on_the_results": {"notes": ["The remaining notes are on the crystal's structure and ground state.", "The ground state's bands, in r²SCAN, touch or overlap only slightly, and that functional can close a real gap."]}, "run_times": {"this_property": ["Our DFT code, r²SCAN single point with Bader charges (10 atoms, 784 k-points): 29 s on 4 vCPUs (AMD EPYC)."]}}